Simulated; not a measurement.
{"formula": "Ca3Pt2As4", "space_group": "C2/m", "property": "Bader charges", "method": {"name": "r²SCAN, with Bader's analysis of the density", "program": "our DFT code", "known_error": "In our tests on over 100 crystals, our DFT code's and VASP's mean charges of an element differed by 0.01 e in the median, and by about 0.3 e at most, in perchlorates, where our DFT code's match a calculation with all the electrons."}, "notes": ["Sites are numbered by element in the order of the structure's list, and are given only where an element's atoms differ by 0.05 e or more.", "A Bader charge is not an oxidation state: in a salt it's usually smaller, and in an alloy it also counts how the atoms share the space.", "Our own script averages the atoms' charges, and gives any maximum of the density on a bond between two like atoms of a non-metal or metalloid to those atoms.", "Electrons between the atoms, as in an electride, count as an atom's unless the density has a maximum there.", "The values leave out spin–orbit coupling."], "values": {"mean_charges_e": {"Ca": 1.46, "Pt": -1.04, "As": -0.57}, "charges_of_unlike_sites_e": {"As1": -0.54, "As2": -0.61}, "mean_basin_volumes_Å3": {"Ca": 13.8, "Pt": 27.6, "As": 24.7}}, "structure": {"cell": {"a": 11, "b": 4.389, "c": 8.221, "beta": 100.09}, "sites": [["Ca", "2a", 0, 0, 0], ["Ca", "4i", 0.3362, 0, 0.3353], ["Pt", "4i", 0.3947, 0, 0.7182], ["As", "4i", 0.0606, 0, 0.3848], ["As", "4i", 0.2693, 0, 0.9313]], "relaxed_in": "r²SCAN", "starting_structure": "a calculated one from the Alexandria database"}, "ground_state": {"method": "r²SCAN", "program": "our DFT code", "energy_above_hull_meV_per_atom": 68, "magnetic_order": "none"}, "run_times": {"this_property": ["Our DFT code, r²SCAN single point with Bader charges (9 atoms, 480 k-points): 14 s on 16 vCPUs (AMD EPYC)."]}}